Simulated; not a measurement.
{"formula": "C9H24CoNP2S", "space_group": "P-1", "property": "electric field gradients and quadrupole couplings", "method": {"name": "r²SCAN+rVV10", "program": "dft", "known_error": "In our tests on 74 crystals, 83 quadrupole couplings of various elements lay typically 10% from the measured ones, and within 25% four times in five, though small ones can be far off."}, "notes": ["The gradients are for atoms at rest. Vzz is the tensor's principal value of largest size. A coupling is the size of eQVzz/h, for the isotope's tabulated quadrupole moment Q (Stone, IAEA, INDC(NDS)-0833, 2021). A site's number counts its element's sites in the structure's order.", "Our tests had no ²H, and no ¹⁴N in a molecule. Where water or a CH₃, NH₃ or NH₄ group turns, a measured coupling is an average, and can be far smaller.", "The remaining notes are on the crystal's structure and ground state.", "In a crystal of molecules, the gap in r²SCAN+rVV10 was typically 35 to 45% narrower than by G₀W₀ in our tests."], "caution": "Some of these results are doubtful; see the notes after them.", "values": {"sites": {"N": {"Vzz_1e21_V_per_m2": -3.24, "asymmetry": 0.55, "isotope": "14N", "quadrupole_coupling_size_MHz": 1.6, "highest_NQR_line_MHz": 1.42}, "H1": {"Vzz_1e21_V_per_m2": 2.81, "asymmetry": 0.01, "isotope": "2H", "quadrupole_coupling_size_MHz": 0.194, "highest_NQR_line_MHz": 0.146}, "H2": {"Vzz_1e21_V_per_m2": 2.86, "asymmetry": 0.01, "isotope": "2H", "quadrupole_coupling_size_MHz": 0.197, "highest_NQR_line_MHz": 0.149}, "H3": {"Vzz_1e21_V_per_m2": 2.85, "asymmetry": 0.0, "isotope": "2H", "quadrupole_coupling_size_MHz": 0.197, "highest_NQR_line_MHz": 0.148}, "H4": {"Vzz_1e21_V_per_m2": 2.82, "asymmetry": 0.01, "isotope": "2H", "quadrupole_coupling_size_MHz": 0.195, "highest_NQR_line_MHz": 0.147}, "H5": {"Vzz_1e21_V_per_m2": 2.82, "asymmetry": 0.01, "isotope": "2H", "quadrupole_coupling_size_MHz": 0.195, "highest_NQR_line_MHz": 0.147}, "H6": {"Vzz_1e21_V_per_m2": 2.82, "asymmetry": 0.01, "isotope": "2H", "quadrupole_coupling_size_MHz": 0.195, "highest_NQR_line_MHz": 0.147}, "H7": {"Vzz_1e21_V_per_m2": 2.84, "asymmetry": 0.0, "isotope": "2H", "quadrupole_coupling_size_MHz": 0.196, "highest_NQR_line_MHz": 0.147}, "H8": {"Vzz_1e21_V_per_m2": 2.85, "asymmetry": 0.03, "isotope": "2H", "quadrupole_coupling_size_MHz": 0.197, "highest_NQR_line_MHz": 0.149}, "H9": {"Vzz_1e21_V_per_m2": 2.83, "asymmetry": 0.0, "isotope": "2H", "quadrupole_coupling_size_MHz": 0.196, "highest_NQR_line_MHz": 0.147}, "H10": {"Vzz_1e21_V_per_m2": 2.87, "asymmetry": 0.01, "isotope": "2H", "quadrupole_coupling_size_MHz": 0.198, "highest_NQR_line_MHz": 0.149}, "H11": {"Vzz_1e21_V_per_m2": 2.82, "asymmetry": 0.01, "isotope": "2H", "quadrupole_coupling_size_MHz": 0.195, "highest_NQR_line_MHz": 0.146}, "H12": {"Vzz_1e21_V_per_m2": 2.86, "asymmetry": 0.0, "isotope": "2H", "quadrupole_coupling_size_MHz": 0.198, "highest_NQR_line_MHz": 0.149}, "H13": {"Vzz_1e21_V_per_m2": 2.86, "asymmetry": 0.01, "isotope": "2H", "quadrupole_coupling_size_MHz": 0.197, "highest_NQR_line_MHz": 0.149}, "H14": {"Vzz_1e21_V_per_m2": 2.85, "asymmetry": 0.01, "isotope": "2H", "quadrupole_coupling_size_MHz": 0.197, "highest_NQR_line_MHz": 0.148}, "H15": {"Vzz_1e21_V_per_m2": 2.83, "asymmetry": 0.02, "isotope": "2H", "quadrupole_coupling_size_MHz": 0.196, "highest_NQR_line_MHz": 0.148}, "H16": {"Vzz_1e21_V_per_m2": 2.83, "asymmetry": 0.01, "isotope": "2H", "quadrupole_coupling_size_MHz": 0.196, "highest_NQR_line_MHz": 0.147}, "H17": {"Vzz_1e21_V_per_m2": 2.86, "asymmetry": 0.03, "isotope": "2H", "quadrupole_coupling_size_MHz": 0.198, "highest_NQR_line_MHz": 0.15}, "H18": {"Vzz_1e21_V_per_m2": 2.87, "asymmetry": 0.01, "isotope": "2H", "quadrupole_coupling_size_MHz": 0.198, "highest_NQR_line_MHz": 0.149}, "H19": {"Vzz_1e21_V_per_m2": 2.84, "asymmetry": 0.02, "isotope": "2H", "quadrupole_coupling_size_MHz": 0.196, "highest_NQR_line_MHz": 0.148}, "H20": {"Vzz_1e21_V_per_m2": 2.87, "asymmetry": 0.04, "isotope": "2H", "quadrupole_coupling_size_MHz": 0.198, "highest_NQR_line_MHz": 0.15}, "H21": {"Vzz_1e21_V_per_m2": 2.81, "asymmetry": 0.0, "isotope": "2H", "quadrupole_coupling_size_MHz": 0.194, "highest_NQR_line_MHz": 0.146}, "H22": {"Vzz_1e21_V_per_m2": 2.84, "asymmetry": 0.02, "isotope": "2H", "quadrupole_coupling_size_MHz": 0.196, "highest_NQR_line_MHz": 0.148}, "H23": {"Vzz_1e21_V_per_m2": 2.84, "asymmetry": 0.01, "isotope": "2H", "quadrupole_coupling_size_MHz": 0.196, "highest_NQR_line_MHz": 0.147}, "H24": {"Vzz_1e21_V_per_m2": 2.89, "asymmetry": 0.04, "isotope": "2H", "quadrupole_coupling_size_MHz": 0.199, "highest_NQR_line_MHz": 0.151}, "Co": {"Vzz_1e21_V_per_m2": 4.74, "asymmetry": 0.58, "Vzz_axis": "at 72° to its shortest bond (to N)", "isotope": "59Co", "quadrupole_coupling_size_MHz": 48.2, "highest_NQR_line_MHz": 9.96}, "C1": {"Vzz_1e21_V_per_m2": 0.45, "asymmetry": 0.38}, "C2": {"Vzz_1e21_V_per_m2": -2.7, "asymmetry": 0.07}, "C3": {"Vzz_1e21_V_per_m2": 0.5, "asymmetry": 0.19}, "C4": {"Vzz_1e21_V_per_m2": 0.6, "asymmetry": 0.14}, "C5": {"Vzz_1e21_V_per_m2": 0.65, "asymmetry": 0.56}, "C6": {"Vzz_1e21_V_per_m2": 0.25, "asymmetry": 0.94}, "C7": {"Vzz_1e21_V_per_m2": 0.47, "asymmetry": 0.27}, "C8": {"Vzz_1e21_V_per_m2": -0.199, "asymmetry": 0.89}, "C9": {"Vzz_1e21_V_per_m2": 0.53, "asymmetry": 0.69}, "P1": {"Vzz_1e21_V_per_m2": -8.8, "asymmetry": 0.02}, "P2": {"Vzz_1e21_V_per_m2": -8.65, "asymmetry": 0.03}, "S": {"Vzz_1e21_V_per_m2": 22.1, "asymmetry": 0.42, "isotope": "33S", "quadrupole_coupling_size_MHz": 37.0, "highest_NQR_line_MHz": 19.0}}}, "structure": {"cell": {"a": 8.132, "b": 8.436, "c": 11.076, "alpha": 102.88, "beta": 101.53, "gamma": 105.92}, "sites": [["N", "2i", 0.1861, 0.4753, 0.0423], ["H", "2i", 0.0627, 0.9384, 0.8355], ["H", "2i", 0.0719, 0.4878, 0.6133], ["H", "2i", 0.1044, 0.1456, 0.0924], ["H", "2i", 0.0989, 0.8156, 0.945], ["H", "2i", 0.0974, 0.1943, 0.4099], ["H", "2i", 0.1719, 0.7157, 0.6594], ["H", "2i", 0.2029, 0.5981, 0.7726], ["H", "2i", 0.2139, 0.685, 0.4512], ["H", "2i", 0.2428, 0.4107, 0.4854], ["H", "2i", 0.2188, 0.0129, 0.6859], ["H", "2i", 0.2564, 0.2287, 0.6831], ["H", "2i", 0.3055, 0.2672, 0.3766], ["H", "2i", 0.3103, 1.0011, 0.1609], ["H", "2i", 0.326, 0.0886, 0.575], ["H", "2i", 0.3766, 0.8552, 0.433], ["H", "2i", 0.3677, 0.1062, 0.9421], ["H", "2i", 0.3877, 0.3374, 0.2003], ["H", "2i", 0.4083, 0.7568, 0.9801], ["H", "2i", 0.419, 0.0616, 0.3274], ["H", "2i", 0.4327, 0.6786, 0.4671], ["H", "2i", 0.4294, 0.3317, 0.9633], ["H", "2i", 0.4544, 0.4827, 0.8109], ["H", "2i", 0.4559, 0.8861, 0.7807], ["H", "2i", 0.4786, 0.4944, 0.6572], ["Co", "2i", 0.2646, 0.5917, 0.2239], ["C", "2i", 0.0014, 0.8291, 0.8679], ["C", "2i", 0.0964, 0.3905, 0.9389], ["C", "2i", 0.1085, 0.6068, 0.6914], ["C", "2i", 0.1932, 0.3039, 0.3966], ["C", "2i", 0.3116, 0.124, 0.6722], ["C", "2i", 0.3285, 0.7143, 0.4119], ["C", "2i", 0.433, 0.0168, 0.2309], ["C", "2i", 0.4491, 0.4774, 0.2419], ["C", "2i", 0.4729, 0.2197, 0.9429], ["P", "2i", 0.0901, 0.3713, 0.2642], ["P", "2i", 0.4722, 0.8111, 0.2103], ["S", "2i", 0.0415, 0.7273, 0.2027]], "relaxed_in": "r²SCAN+rVV10", "starting_structure": "a measured one from the Crystallography Open Database"}, "ground_state": {"method": "r²SCAN+rVV10", "program": "dft", "energy_above_hull_meV_per_atom": 123, "magnetic_order": "none"}, "notes_on_the_results": {"notes": ["By Löwdin's projections, Co's d orbitals hold 7.75 electrons, and dxy + dx²−y² − (dxz + dyz)/2 − dz² is +0.03, with z along the axis of Vzz. These counts move charge from anions to cations, so they compare only between sites with like neighbours, and to about 0.03 electron. A positive imbalance makes Vzz more positive, but uneven p orbitals, which aren't counted, often outweigh it.", "Where the asymmetry is near 1, Vzz's sign and axis say little.", "The remaining notes are on the crystal's structure and ground state.", "Its volume ends 5% smaller than in the measured structure from which it began. The calculation leaves out thermal and zero-point expansion."]}, "run_times": {"this_property": ["r²SCAN+rVV10 single point with electric field gradients (76 atoms, 60 k-points): 40 s on 16 vCPUs (Intel Xeon).", "r²SCAN+rVV10 single point (76 atoms, 60 k-points): 84 s on 16 vCPUs (Intel Xeon).", "Together these used 33 vCPU-minutes."]}}